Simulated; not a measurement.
{"formula": "TeBr2", "space_group": "P1", "property": "effective masses", "method": {"name": "r²SCAN+rVV10 without spin–orbit coupling or phonons, as the bare bands' conductivity masses, averaged over each edge's carriers at 300 K", "program": "The DFT code and BoltzTraP2 26.3.1", "known_error": "In our tests against HSE06 with spin–orbit coupling, r²SCAN's mean masses were 8% off for the electrons of 12 semiconductors and 13% off for the holes of nine, which were mostly too light."}, "notes": ["A carrier's mass is the harmonic mean over directions.", "The distance to the next band is the least at one k-point, among the states within 0.1 eV of the edge.", "Spin–orbit coupling on its heavy atoms can change the masses markedly.", "Coordinates of k are in the reciprocal axes of the conventional cell.", "The remaining notes are on the crystal's structure and ground state.", "The gap of a halide in r²SCAN+rVV10 is typically 25 to 35% too narrow, by our tests.", "With spin–orbit coupling a gap in r²SCAN+rVV10 is usually too narrow, so it needn't be nearer the real one than the gap without."], "caution": "Some of these results are doubtful; see the notes after them.", "values": {"electron_mass_mₑ": 0.91, "electron_masses_by_direction_mₑ": {"at 9° from the normal to the bc plane": 0.54, "at 16° from c": 1.3, "at 19° from the normal to the ac plane": 1.5}, "electron_density_of_states_mass_mₑ": 2.1, "effective_density_of_conduction_states_at_300_K_per_cm3": 7.4e+19, "conduction_bottom_at": "near k = (0.21, 0.14, 0.48)", "distance_to_the_next_conduction_band_eV": 0.12, "hole_mass_mₑ": 1.4, "hole_masses_by_direction_mₑ": {"at 8° from the normal to the bc plane": 0.8, "at 8° from [011]": 2.1, "at 15° from [01−1]": 2.8}, "hole_density_of_states_mass_mₑ": 2.2, "effective_density_of_valence_states_at_300_K_per_cm3": 8.4e+19, "valence_top_at": "near k = (0.02, 0.3, 0.45)", "distance_to_the_next_valence_band_eV": 0.59}, "structure": {"cell": {"a": 4.118, "b": 6.902, "c": 8.139, "alpha": 65.84, "beta": 94.79, "gamma": 74.4}, "sites": [["Te", "1a", 0, 0, 0], ["Te", "1a", 0.2694, 0.3625, 0.8956], ["Br", "1a", -0.0185, 0.2655, 0.6132], ["Br", "1a", 0.3822, 0.3632, 0.2065], ["Br", "1a", 0.6739, 0.7247, 0.7743], ["Br", "1a", 1.1118, 0.8491, 0.3473]], "relaxed_in": "r²SCAN+rVV10", "starting_structure": "a calculated one from the Alexandria database"}, "ground_state": {"method": "r²SCAN+rVV10", "program": "dft", "energy_above_hull_meV_per_atom": 33, "magnetic_order": "none"}, "notes_on_the_results": {"notes": ["HSE06 puts the conduction bottom near k = (0.01, 0.34, 0.48), so the electrons' masses may differ from these.", "The remaining notes are on the crystal's structure and ground state.", "The crystal's relaxation moved far from the starting structure."]}, "run_times": {"this_property": ["r²SCAN+rVV10 single point with band energies, 5 runs (6 atoms, 60 k-points): from 10 s (bands at 152 k-points) to 19 s (bands at 320 k-points) on 16 vCPUs (Intel Xeon), summing to 71 s.", "r²SCAN+rVV10 single point with band energies (6 atoms, 60 k-points, bands at 2 k-points): 13 s on 4 vCPUs (Intel Xeon).", "BoltzTraP2, band interpolation and Boltzmann transport (6 atoms, 3 bands, 632 irreducible k-points): 8 s on 4 vCPUs (AMD EPYC).", "Together these used 20 vCPU-minutes."]}}